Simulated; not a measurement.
{"formula": "Na5Cr(PO4)2F2", "space_group": "P-3", "property": "magnetic ordering temperature, exchange couplings and magnons", "method": {"name": "r²SCAN+U (U = 1 eV on Cr) fit to collinear orders' energies, with a classical Monte Carlo", "program": "The DFT code and UppASD 6.0.2", "known_error": "On oxides and fluorides with a U it was mostly too low, and came within a quarter of the measured ordering temperature for 7 of 9 in our first test but only 1 of 11 in a second, where it gave 0.1 to 2 times the measured one, and it was far too high for a ferromagnetic iodide."}, "notes": ["These values belong to the calculated collinear order, which may well not be the real one, and another order would have others.", "The couplings are from the energies of collinear orders, with the relaxed crystal held. 11 runs were made, in cells of up to 108 atoms. The k-meshes have 8 to 18 points.", "The Curie–Weiss temperature is much rougher than an ordering temperature, and can have the wrong sign where couplings compete.", "A coupling's neighbours are the number of such pairs that an atom of its first site has, on average.", "With the same couplings, quantum spins S would have mean-field and Curie–Weiss temperatures (S + 1)/S times as large as these classical ones.", "With a U the couplings and magnons may still be too strong. Classical spins order too low, which can hide that in the temperature.", "The remaining notes are on the crystal's structure and ground state.", "A measured crystal that otherwise matches it is reported with a distortion to a lower symmetry, which the calculated one lacks.", "In our tests on oxides, the gap in r²SCAN with a U missed measured ones by 0.5 eV on average, and was about as often too wide as too narrow.", "r²SCAN+U can choose the wrong magnetic order, or give one to a crystal that really has none."], "caution": "Some of these results are doubtful; see the notes after them.", "structure": {"cell": {"a": 10.545, "c": 6.651}, "sites": [["Na", "1a", 0, 0, 0], ["Na", "1b", 0, 0, 0.5], ["Na", "2d", "1/3", "2/3", 0.0732], ["Na", "2d", "1/3", "2/3", 0.5082], ["Na", "3e", 0.5, 0, 0], ["Na", "6g", 0.1427, 0.3152, 0.2611], ["Cr", "3f", 0.5, 0, 0.5], ["P", "6g", 0.1832, 0.369, 0.7511], ["O", "6g", 0.0735, 0.6519, 0.7128], ["O", "6g", 0.0932, 0.2012, 0.7445], ["O", "6g", 0.1374, 0.434, 0.5741], ["O", "6g", 0.1711, 0.4311, 0.9521], ["F", "6g", 0.1404, 0.6236, 0.2983]], "relaxed_in": "r²SCAN+U (U = 1 eV on Cr)", "starting_structure": "a measured one from the Crystallography Open Database"}, "values": {"curie_temperature_K": 2.1, "mean_field_temperature_K": 4.5, "curie_weiss_temperature_K": 4.5, "model_keeps_the_order": true, "magnon_bandwidth_meV": 1.2, "spin_wave_stiffness_meV_Å2": 1.6, "exchange_stiffness_pJ_per_m": 0.01, "mean_spins_with_what_they_induce_μB": {"Cr": 3.0}, "chief_couplings": [{"pair": "Cr–Cr", "distance_Å": 5.27, "neighbours": 4, "J_meV": 0.29}, {"pair": "Cr–Cr", "distance_Å": 6.65, "neighbours": 2, "J_meV": -0.01}, {"pair": "Cr–Cr", "distance_Å": 8.49, "neighbours": 4, "J_meV": 0.01}]}, "ground_state": {"method": "r²SCAN+U", "program": "dft", "energy_above_hull_meV_per_atom": 0, "magnetic_order": "ferromagnetic", "kind_of_order_is_decided_in_this_method": false}, "notes_on_the_results": {"notes": ["They are fitted to E = −Σ J e·e over pairs of unit vectors, so a positive J favours parallel spins. There are 4 couplings, out to 9.1 Å, which take in those of longer bonds. Of the couplings, 1 is too small to tell from none, and taken as none. The fit has no separate term for one bond within that reach, at 8.49 Å, so its coupling is either missing or taken in by others. The fit misses the energies by 0.00 meV per spin, where those energies span 0.79 meV per spin.", "All of one atom's couplings add up to: Cr +1.17 meV.", "In the model this order is stable against every small turn, so no spiral, canting or other order lies lower.", "In one direction its order has next to no stiffness, since its layers or chains are hardly coupled or since couplings cancel, and a lone layer or chain of such spins never quite orders. So the Monte Carlo's figure is only an estimate: the temperature at which the order spreads across the finite sample that was simulated, or across one of its layers. Whether and where the real crystal orders would depend on its anisotropy and on quantum fluctuations, which are left out.", "The magnons are from linear spin-wave theory without anisotropy. Their stiffness is the geometric mean of three principal values that run from 0.14 to 5.5 meV Å².", "The remaining notes are on the crystal's structure and ground state.", "The crystal's relaxation began in space group P3 with 54 atoms in the primitive cell, and ended within 0.03 Å of the higher symmetry of space group P-3.", "The magnetic order is undecided, since the lowest states are too close to rank with confidence."]}, "run_times": {"this_property": ["r²SCAN+U single point, 11 runs (spin-polarised): from 21 s (54 atoms, 18 k-points) to 61 s (108 atoms, 12 k-points) on 16 vCPUs (AMD EPYC), summing to 7.2 min.", "UppASD, classical Heisenberg Monte Carlo temperature scan with the model's ground state and spin waves (3 spins and 15 couplings per cell, supercells of some thousands of spins): 17 s on 16 vCPUs (Intel Xeon).", "Together these used 2.0 vCPU-hours."]}}